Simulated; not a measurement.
{"subject": "Diffusion of one Pt adatom at a B step (with a triangular microfacet) of Zn(0001)", "series": ["Adatoms at a B step (with a triangular microfacet) of Zn(0001), in which the adatom changes", "Pt adatoms at a B step (with a triangular microfacet) of metals' close-packed faces, in which the substrate's metal changes"], "substrate": "The cell has Zn₁₀₈ and one adatom, in 7.78 × 18.63 Å at 90°, and is 25.9 Å high. It was cut from the hcp crystal (a = 2.594 Å in r²SCAN+rVV10, and r²SCAN+rVV10's c/a of 1.881), with close-packed rows along x, and its lowest 54 atoms are held. The slab is the vicinal (1 0 -1 8) face, whose straight steps have no kinks and lie only four or five rows apart. The clean slab was relaxed in each semilocal method, also from one random shake, which found nothing lower by over 0.02 eV. No other reconstruction was tried, whatever the real face does.", "method": {"r²SCAN+rVV10": "Plane-wave PAW in the DFT code, with a cutoff of 570 eV (the middle of a smooth one), 4 × 2 k-points shifted off Γ, Gaussian smearing of 0.15 eV extrapolated to zero, and a dipole correction. Sites and saddles were run without spin, unless a test of each found a lower magnetic state. Each site and saddle is converged to 0.03 eV/Å on DFT's own forces, and each saddle's DFT curvature along its path is negative or nearly zero, unless a doubt says otherwise. Forces had an SCF tolerance of 1e-6 eV an atom, which is looser than the default. Each energy had the default, and the program's search for lower electronic states.", "PBEsol": "Converged in the same way at its own lattice constant (+0.1%), with a cutoff of 420 eV. Its points began at r²SCAN+rVV10's, and it had no search of its own for other sites or paths.", "RPBE": "Converged in the same way at its own lattice constant (+3.2%), with a cutoff of 420 eV. Its points began at r²SCAN+rVV10's, and it had no search of its own for other sites or paths.", "search": "The learned potential PET-MAD-S v1.6.0 and then PET-OMAD-S v1.0.0, corrected to this case's 21 r²SCAN+rVV10 points, proposed the structures. From 18 unlike places it found 1 site and traced 2 paths between sites. Exchange with the surface's atoms isn't covered. Every energy here is DFT's, but which sites a saddle joins, and the stability of each point in other directions, rest on that corrected potential.", "left_out": "The energies have no zero-point or thermal part, and no spin–orbit coupling. The cell is neutral, and the surface has no defects but those named."}, "known_errors": ["Against 5 measured barriers along steps, r²SCAN+rVV10's median error is 35% (0.27 eV), and against 10 measured Ehrlich–Schwoebel barriers it is 0.15 eV (120% of their mean size), with 0.68 eV the worst. PBEsol's are 39% and 136%, and RPBE's 30% and 98%. Always guessing the median measured value would err by 18% and 0.05 eV (44%), so both miss our marks. It was noticed afterwards that one measured descent probably counts from a trap at the step's brink. Counted so, r²SCAN+rVV10's median error falls to 0.10 eV (85%), which still misses. Real steps have kinks, at which descent can be easier. On flat faces, mostly of metals, r²SCAN+rVV10's barriers have a median error of 26% against 87 measurements, which misses our mark of 20%.", "Against 26 measured adsorption energies of metal atoms, nearly all on metals, r²SCAN+rVV10's median error is 26% (0.53 eV; always guessing the measured median gives 15%), and it binds too strongly in 21. That misses our mark of 10%.", "A harder search from other starts, begun on another potential, was made for 7 random cases of this sort (1 slower one had not ended, and may do worse). It changed none of 27 barriers by over 0.03 eV, and 1 more had a value in only one of the searches. Rearranged structures are only met by chance, and it met one over 0.1 eV below the usual search's lowest in none of those cases.", "In 4 random cases at steps, one more layer with a finer k-mesh and more vacuum changed barriers by a mean of 0.02 eV (4% of their mean size) and at most 0.05 eV, and adsorption energies by a mean of 0.01 eV (1% or less of their mean size) and at most 0.01 eV. It changed one case's Ehrlich–Schwoebel barriers by more, from +0.09 to -0.06 eV by a hop, and from -0.07 to -0.16 by exchange. Wider terraces weren't tried. "], "meanings": "An adsorption energy is from the clean slab and the free atom, and is negative where the atom binds. The terrace's hop runs along the step, between the first and second rows behind the edge's own. A barrier for descending counts from the lowest site at the brink, or from the terrace's if the brink has none. An Ehrlich–Schwoebel barrier is the descent's saddle less that of the terrace's hop. In an exchange the adatom takes the place of an atom of the edge, and pushes it out to the step's foot. Exchange on the terrace and along the foot isn't covered, though on some (100) faces it is the terrace's easier move.", "doubts": ["Some of these results are doubtful; see the notes after them."], "energies_eV": {"adsorption energy in the rearranged structure": {"r²SCAN+rVV10": -6.782}}, "not_found": ["The barrier for hopping on the terrace isn't given in r²SCAN+rVV10, PBEsol and RPBE, as r²SCAN+rVV10's lowest route runs below the site from which it starts, by 0.42 eV on the corrected potential, so the atom may be trapped on the way. That route's top lies 0.02, 0.02 and 0.00 eV above the site.", "r²SCAN+rVV10 has no barrier for hopping along the step's foot, as its search found no stable site or no path for that.", "Nor is any Ehrlich–Schwoebel barrier given in r²SCAN+rVV10, PBEsol and RPBE, as those count from the terrace's saddle.", "r²SCAN+rVV10 has no barrier for descending by a hop, as its search found no stable site or no path for that."], "sites_and_saddles_in_r²SCAN+rVV10": {"terrace site": {"nearest_neighbours_A": "1 Zn at 2.37, 1 Zn at 2.38, 1 Zn at 2.53, 1 Zn at 2.55", "distance_beyond_the_edge's_row_A": -3.29, "height_over_the_edge's_row_A": 1.69, "most_displaced_atom_of_the_slab": "Zn, by 0.45 Å", "adatom's_Bader_charge_e": -0.74, "adatom's_Hirshfeld_moment_muB": 0.0, "change_in_the_work_function_eV": 0.0, "atoms_around_the_adatom_A": "Pt 0.00 0.00 0.00; Zn -0.77 -0.82 -2.09; Zn 0.85 1.85 -1.23; Zn 1.96 -0.74 -1.42; Zn -1.87 1.45 -0.94; Zn 0.64 -2.88 -2.31; Zn -3.29 -0.69 -1.76; Zn 3.36 1.53 -1.25; Zn -0.60 3.86 -0.74; Zn 0.66 0.60 -3.91"}, "saddle on the terrace, whose barrier isn't given": {"energy_over_the_terrace_site_eV": 0.018, "nearest_neighbours_A": "1 Zn at 2.35, 1 Zn at 2.40, 2 Zn at 2.53", "distance_beyond_the_edge's_row_A": -3.01, "height_over_the_edge's_row_A": 1.68, "most_displaced_atom_of_the_slab": "Zn, by 0.56 Å", "adatom's_Bader_charge_e": -0.75, "adatom's_Hirshfeld_moment_muB": 0.0, "change_in_the_work_function_eV": -0.02, "adatom's_rough_share_of_the_motion_along_the_path": 0.22, "atoms_around_the_adatom_A": "Pt 0.00 0.00 0.00; Zn 0.64 1.54 -1.66; Zn -0.98 -1.16 -1.86; Zn 1.74 -1.10 -1.46; Zn -2.12 1.07 -0.89; Zn 3.11 1.17 -1.21; Zn -0.82 3.42 -0.71; Zn 0.44 -3.17 -2.42; Zn 0.44 0.31 -4.00; Zn 1.88 3.51 -0.73; Zn -3.51 -1.00 -1.83"}, "rearranged structure": {"energy_over_the_terrace_site_eV": -2.07, "nearest_neighbours_A": "1 Zn at 2.48, 1 Zn at 2.49, 2 Zn at 2.55, 1 Zn at 2.60, 1 Zn at 2.61, 1 Zn at 2.65, 1 Zn at 2.71, 1 Zn at 2.78", "distance_beyond_the_edge's_row_A": 2.1, "height_over_the_edge's_row_A": -0.58, "most_displaced_atom_of_the_slab": "Zn, by 2.19 Å, with its neighbours 1 Zn at 2.48, 1 Zn at 2.50, 1 Zn at 2.58, 1 Pt at 2.60, 1 Zn at 2.60, 1 Zn at 2.69, 1 Zn at 2.89 Å", "adatom's_Bader_charge_e": -1.07, "adatom's_Hirshfeld_moment_muB": 0.0, "change_in_the_work_function_eV": -0.03, "atoms_around_the_adatom_A": "Pt 0.00 0.00 0.00; Zn -0.28 1.57 -1.91; Zn -0.88 -2.32 0.27; Zn 1.08 -0.75 -2.19; Zn 1.25 2.21 0.23; Zn -2.58 0.02 0.34; Zn 2.60 0.04 0.29; Zn -1.40 2.22 0.33; Zn -1.61 -0.80 -2.04; Zn 1.68 -2.22 0.06; Zn -0.37 -3.02 -2.57; Zn -3.48 -2.29 0.15"}}, "clean_surface": {"work_function_eV": {"r²SCAN+rVV10": 4.28, "PBEsol": 4.26, "RPBE": 3.95}}, "free_atom": {"moment_muB": {"r²SCAN+rVV10": 2.0, "PBEsol": 2.0, "RPBE": 2.0}, "has_fractional_occupations_in": ["PBEsol"]}, "notes_on_the_results": {"doubts": ["At the rearranged structure an atom far from the adatom has moved by 1.5 Å, so its energy probably depends on the cell's size."]}, "run_times": ["r²SCAN+rVV10 relaxation of a bulk metal in the DFT code (2 atoms): 10 s on 8 vCPUs (AMD EPYC).", "r²SCAN+rVV10 relaxation of a clean slab (108 atoms): 412 s on 16 vCPUs (AMD EPYC).", "search for sites and paths on the learned potential PET-MAD-S v1.6.0 (109 atoms): 400 s on 8 vCPUs (Intel Xeon).", "r²SCAN+rVV10 single points that steer the search in the DFT code, 4 runs (109 atoms): 15 to 25 s each on one H100.", "search for sites and paths on the learned potential PET-OMAD-S v1.0.0, corrected to the DFT points so far, 4 runs (109 atoms): 168 to 428 s each on 8 vCPUs (AMD EPYC, Intel Xeon).", "r²SCAN+rVV10 points that settle a minimum, and its search for lower states, in the DFT code, 2 runs (109 atoms): 41 to 47 s each on one H100.", "r²SCAN+rVV10 points that settle a saddle, and its search for lower states, in the DFT code, 3 runs (109 atoms): 56 to 61 s each on one H100.", "r²SCAN+rVV10 single point of a clean slab, with the search for lower states, in the DFT code (108 atoms): 27 s on one H100.", "r²SCAN+rVV10 states of a free atom in the DFT code (1 atoms): 323 s on 8 vCPUs (AMD EPYC).", "PBEsol relaxation of a bulk metal in the DFT code (2 atoms): 8 s on 8 vCPUs (AMD EPYC).", "PBEsol relaxation of a clean slab, 2 runs (108 atoms): 30 to 215 s each on 16 vCPUs (AMD EPYC).", "PBEsol single point of a clean slab, with the search for lower states, in the DFT code (108 atoms): 244 s on 16 vCPUs (AMD EPYC).", "PBEsol states of a free atom in the DFT code (1 atoms): 16 s on 8 vCPUs (AMD EPYC).", "PBEsol points that settle a minimum, and its search for lower states, in the DFT code (109 atoms): 28 s on one H100.", "PBEsol points that settle a saddle, and its search for lower states, in the DFT code, 2 runs (109 atoms): 28 to 44 s each on one H100.", "RPBE relaxation of a bulk metal in the DFT code (2 atoms): 8 s on 8 vCPUs (AMD EPYC).", "RPBE relaxation of a clean slab, 2 runs (108 atoms): 67 to 287 s each on 16 vCPUs (AMD EPYC).", "RPBE single point of a clean slab, with the search for lower states, in the DFT code (108 atoms): 259 s on 16 vCPUs (AMD EPYC).", "RPBE states of a free atom in the DFT code (1 atoms): 24 s on 8 vCPUs (AMD EPYC).", "RPBE points that settle a minimum, and its search for lower states, in the DFT code (109 atoms): 48 s on one H100.", "RPBE points that settle a saddle, and its search for lower states, in the DFT code, 2 runs (109 atoms): 41 to 54 s each on one H100."]}